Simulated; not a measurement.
{"formula": "Sc2FePt3Si4", "space_group": "P-4m2", "property": "magnetic ordering temperature, exchange couplings and magnons", "method": {"name": "r²SCAN linear response, with a classical Monte Carlo", "program": "The DFT code and UppASD 6.0.2"}, "notes": ["The spins are turned slightly, with all the electrons free to relax, and the energy is mapped on E = −Σ J e·e over pairs of unit vectors, so a positive J favours parallel spins.", "The Curie–Weiss temperature is much rougher than an ordering temperature, and can have the wrong sign where couplings compete.", "A coupling's neighbours are the number of such pairs that an atom of its first site has, on average.", "The values leave out spin–orbit coupling.", "The remaining notes are on the crystal's structure and ground state.", "r²SCAN puts the magnetic metals Cr, Fe and Co too low in energy beside many of their compounds, so one that has been made can seem unstable, most of all where that element is among its competing phases.", "r²SCAN can give a metal moments that are too large, or that the real one lacks, and can choose the wrong order."], "caution": "Some of these results are doubtful; see the notes after them.", "structure": {"cell": {"a": 3.885, "c": 10.462}, "sites": [["Sc", "2g", 0, 0.5, 0.2336], ["Fe", "1a", 0, 0, 0], ["Pt", "1b", 0.5, 0.5, 0], ["Pt", "2g", 0, 0.5, 0.6384], ["Si", "1c", 0.5, 0.5, 0.5], ["Si", "1d", 0, 0, 0.5], ["Si", "2g", 0, 0.5, 0.8641]], "relaxed_in": "r²SCAN", "starting_structure": "a calculated one from the Alexandria database"}, "values": {"neel_temperature_K": 273, "mean_field_temperature_K": 457, "curie_weiss_temperature_K": -541, "model_keeps_the_order": true, "magnon_bandwidth_meV": 158, "fastest_magnon_speed_km_per_s": 92, "slowest_magnon_speed_km_per_s": 38, "mean_spins_with_what_they_induce_μB": {"Fe": 2.15}, "chief_couplings": [{"pair": "Fe–Fe", "distance_Å": 3.89, "neighbours": 2, "spins": "opposed", "J_meV": -13.8}, {"pair": "Fe–Fe", "distance_Å": 3.89, "neighbours": 2, "spins": "parallel", "J_meV": 2.7}, {"pair": "Fe–Fe", "distance_Å": 5.49, "neighbours": 4, "spins": "opposed", "J_meV": -27.5}, {"pair": "Fe–Fe", "distance_Å": 7.77, "neighbours": 2, "spins": "parallel", "J_meV": -1.5}, {"pair": "Fe–Fe", "distance_Å": 7.77, "neighbours": 2, "spins": "parallel", "J_meV": -0.1}, {"pair": "Fe–Fe", "distance_Å": 8.69, "neighbours": 4, "spins": "parallel", "J_meV": 1.2}, {"pair": "Fe–Fe", "distance_Å": 8.69, "neighbours": 4, "spins": "opposed", "J_meV": -0.1}, {"pair": "Fe–Fe", "distance_Å": 11.82, "neighbours": 8, "spins": "opposed", "J_meV": -0.6}]}, "ground_state": {"method": "r²SCAN", "program": "dft", "energy_above_hull_meV_per_atom": 70, "magnetic_order": "antiferromagnetic"}, "notes_on_the_results": {"notes": ["In this calculation it is a metal.", "All of one atom's couplings add up to: Fe +159 meV. In such a sum each counts as positive where it favours this order. The model fades them out between 12 and 24 Å, and each sum is of the faded ones, though the chief couplings are given whole. Pairs that the crystal's symmetry relates have different couplings in this order, which no Heisenberg model on a rigid lattice would give. One cause may be that the order strains the cell, so that the pairs' lengths differ from those listed by up to 0.08 Å. The couplings are therefore averaged for all but the magnons, and then add up to: Fe +118 meV. In the model, parallel spins lie 129 meV per spin above this order, with the structure held.", "In the model this order is stable against every small turn, so no spiral, canting or other order lies lower.", "In one direction its order has next to no stiffness, since its layers or chains are hardly coupled or since couplings cancel, and a lone layer or chain of such spins never quite orders. So the Monte Carlo's figure is only an estimate: the temperature at which the order spreads across the finite sample that was simulated, or across one of its layers. Whether and where the real crystal orders would depend on its anisotropy and on quantum fluctuations, which are left out.", "The magnons are from linear spin-wave theory without anisotropy. The higher magnons would be broadened by the electrons' spin flips.", "The response is on a k-mesh of 455 points, with a smearing of 0.1 eV.", "A metal's distant couplings converge slowly. In our test on 142 metals of up to 16 atoms, by the force theorem, a k-mesh 1.5 times as fine, with the couplings faded out by 36 Å, changed the mean-field temperature by a median 1%. It changed those stiffnesses and magnon speeds that we would give as values by a median 3%, and one in ten by over 14%, and it reversed the order's stability against small turns in 9 of the metals.", "The remaining notes are on the crystal's structure and ground state.", "In its magnetic order, a distortion strains the crystal by up to 1.1% and shifts atoms by up to 0.05 Å, which is averaged out in the structure that is given."]}, "run_times": {"this_property": ["r²SCAN single point (20 atoms, 48 k-points, spin-polarised, light settings): 30 s on 4 vCPUs (Intel Xeon).", "r²SCAN single point with exchange couplings (20 atoms, 455 k-points, spin-polarised): 27 min on 16 vCPUs (Intel Xeon).", "UppASD, classical Heisenberg Monte Carlo temperature scan with the model's ground state and spin waves (2 spins and 368 couplings per cell, supercells of some thousands of spins): 4.3 min on 2 vCPUs (AMD EPYC).", "Together these used 7.3 vCPU-hours."]}}